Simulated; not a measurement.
{"formula": "NbAuGa2", "space_group": "P4/mmm", "property": "Bader charges", "method": {"name": "r²SCAN, with Bader's analysis of the density", "program": "our DFT code", "known_error": "In our tests on over 100 crystals, our DFT code's and VASP's mean charges of an element differed by 0.01 e in the median, and by about 0.3 e at most, in perchlorates, where our DFT code's match a calculation with all the electrons."}, "notes": ["A Bader charge is not an oxidation state: in a salt it's usually smaller, and in an alloy it also counts how the atoms share the space.", "Our own script averages the atoms' charges, and gives any maximum of the density on a bond between two like atoms of a non-metal or metalloid to those atoms.", "Electrons between the atoms, as in an electride, count as an atom's unless the density has a maximum there.", "The values leave out spin–orbit coupling."], "values": {"mean_charges_e": {"Nb": 0.95, "Au": -1.04, "Ga": 0.05}, "mean_basin_volumes_Å3": {"Nb": 15.1, "Au": 20.8, "Ga": 14.5}}, "structure": {"cell": {"a": 4.15, "c": 3.769}, "sites": [["Nb", "1a", 0, 0, 0], ["Au", "1c", 0.5, 0.5, 0], ["Ga", "2e", 0, 0.5, 0.5]], "relaxed_in": "r²SCAN", "starting_structure": "a calculated one from the Alexandria database"}, "ground_state": {"method": "r²SCAN", "program": "our DFT code", "energy_above_hull_meV_per_atom": 20, "magnetic_order": "none"}, "run_times": {"this_property": ["Our DFT code, r²SCAN single point with Bader charges (4 atoms, 3,072 k-points): 19 s on 4 vCPUs (AMD EPYC)."]}}